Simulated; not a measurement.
{"formula": "Ca4MnFe3O10", "space_group": "P2_1/c", "property": "electronic permittivity and Born charges", "method": {"name": "HSE06 perturbation theory, with the ions held, on the structure from r²SCAN+U (U = 1.7 eV on Mn and 2.5 eV on Fe), in its magnetic order", "program": "dft", "known_error": "In our tests of HSE06 on 15 magnetic insulators, beside four in which it gave no value or didn't finish, the electronic permittivity was typically 6% from the measured one, and no crystal's mean error was much over 10%, except in two compounds of Eu, whose values were 20 and 51% too high."}, "notes": ["The indices and the reflectance, at normal incidence, hold well below the gap and above the vibrations, and the polarisability is by Clausius and Mossotti's relation. A single permittivity is a mean over directions, and the single index and the reflectance follow from the mean electronic permittivity. The principal indices are listed lowest first, and the birefringence is their spread.", "Tensors have x along a and y in the plane of a and b, and a Born tensor is that of the atom at its site's listed position, with a row for each direction of the field. An element's sites are numbered in the structure's order.", "The structure's stability wasn't tested in HSE06.", "The remaining notes are on the crystal's structure and ground state.", "In our tests on oxides, the gap in r²SCAN with a U missed measured ones by 0.5 eV on average, and was about as often too wide as too narrow.", "r²SCAN+U can choose the wrong magnetic order, or give one to a crystal that really has none."], "caution": "Some of these results are doubtful; see the notes after them.", "structure": {"cell": {"a": 5.524, "b": 5.382, "c": 15.967, "beta": 110.1}, "sites": [["Ca", "4e", 0.0879, 0.0291, 0.6098], ["Ca", "4e", 0.3716, 0.0255, 0.8905], ["Mn", "2a", 0, 0, 0], ["Fe", "2d", 0.5, 0, 0.5], ["Fe", "4e", 0.3134, 0.553, 0.7523], ["O", "4e", 0.0636, 0.0371, 0.1473], ["O", "4e", 0.2371, 0.7312, 0.0171], ["O", "4e", 0.2843, 0.2221, 0.0167], ["O", "4e", 0.297, 0.0251, 0.3639], ["O", "4e", 0.3734, 0.5966, 0.2496]], "relaxed_in": "r²SCAN+U (U = 1.7 eV on Mn and 2.5 eV on Fe)", "starting_structure": "a calculated one from the Materials Project"}, "values": {"electronic_permittivity": 4.34, "refractive_index": 2.08, "principal_refractive_indices": [2.058, 2.068, 2.121], "birefringence": 0.063, "reflectance_below_the_gap": 0.123, "electronic_polarisability_Å3_per_formula_unit": 28.0, "electronic_permittivity_tensor": [[4.26, 0, 0.07], [0, 4.28, 0], [0.07, 0, 4.48]], "born_charges_e": [{"site": "Ca1", "mean": 2.44, "tensor": [[2.45, -0.02, 0.1], [-0.16, 2.44, -0.14], [-0.13, 0.04, 2.42]]}, {"site": "Ca2", "mean": 2.45, "tensor": [[2.58, -0.01, -0.04], [-0.14, 2.36, 0.16], [0.21, 0.05, 2.42]]}, {"site": "Mn", "mean": 3.65, "tensor": [[4.14, -0.16, 0.6], [0.07, 3.9, 0.02], [-0.1, 0.11, 2.9]]}, {"site": "Fe1", "mean": 4.46, "tensor": [[4.79, -0.19, -0.64], [0.2, 4.55, -0.06], [0.35, -0.14, 4.05]]}, {"site": "Fe2", "mean": 2.79, "tensor": [[2.38, 0.18, 0.06], [-0.26, 2.67, 0.06], [0.04, 0.02, 3.32]]}, {"site": "O1", "mean": -2.23, "tensor": [[-2.0, 0.14, -0.62], [0.03, -1.68, 0.21], [-0.62, 0.36, -2.99]]}, {"site": "O2", "mean": -2.55, "tensor": [[-2.96, 1.0, -0.03], [1.07, -2.88, 0], [-0.06, 0.05, -1.83]]}, {"site": "O3", "mean": -2.55, "tensor": [[-3.01, -1.0, 0.03], [-1.02, -2.81, 0], [0.02, -0.01, -1.83]]}, {"site": "O4", "mean": -2.35, "tensor": [[-1.92, 0.08, 0.47], [-0.03, -1.7, -0.14], [0.39, -0.27, -3.43]]}, {"site": "O5", "mean": -2.05, "tensor": [[-1.98, 0.54, 0.04], [0.6, -2.62, -0.03], [0.03, 0.02, -1.55]]}]}, "ground_state": {"method": "r²SCAN+U", "program": "dft", "energy_above_hull_meV_per_atom": 3, "magnetic_order": "antiferromagnetic"}, "notes_on_the_results": {"notes": ["Where the gap without exact exchange is narrow or closed, as it is here, HSE06's electronic permittivity can be far off."]}, "run_times": {"this_property": ["HSE06 single point (36 atoms, 12 k-points, spin-polarised): 8.0 min on 16 vCPUs (Intel Xeon).", "HSE06 DFPT permittivity and Born charges with their ground state (36 atoms, 12 k-points, further k-points of its own for the field's response, spin-polarised): 56 min on 32 vCPUs (Intel Xeon).", "Together these used 32 vCPU-hours."]}}